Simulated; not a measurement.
{"formula": "Zr5Ge3", "space_group": "P6_3/mcm", "property": "formation and cohesive energy", "units": {"formation energy": "eV per atom", "cohesive energy": "eV per atom"}, "notes": ["These energies are for 0 K, without zero-point motion, and without spin–orbit coupling unless their method names it.", "The starting structure is a calculated one from the Materials Project, with 16 atoms in the primitive cell.", "Each ground state has the lowest of a few collinear magnetic orders, which needn't be the real crystal's.", "A method without structure_from relaxed the crystal itself. Its time sums all of its runs on this crystal, with any search of magnetic orders. A method with structure_from starts from that ground state, whose runs its time leaves out, and so does one with relaxed_again_from, which then relaxes the crystal by its own method. Runs on elements and free atoms, which many crystals share, are mostly left out too. Machines differ, so like runs' times can differ severalfold. K-points are counted before symmetry."], "calculated": {"learned potentials": [{"method": "MACE-MPA-0 (a learned potential that was trained on PBE), at its own relaxed structure and not DFT's", "program": "UPET 0.3.1; MACE 0.3.16; ASE 3.30", "values": {"formation energy": -0.804}, "vCPU_hours": 0.32, "longest_run": "The learned potentials MACE-MPA-0, PET-MAD, PET-OMat and PET-OMATPES, relaxation in each (33 atoms): 37 s on 4 vCPUs (AMD EPYC)", "time_is_shared_with": ["PET-MAD", "PET-OMATPES", "PET-OMat"]}, {"method": "PET-MAD (a learned potential that was trained on r²SCAN), at its own relaxed structure and not DFT's", "program": "UPET 0.3.1; MACE 0.3.16; ASE 3.30", "values": {"formation energy": -0.876}, "vCPU_hours": 0.32, "longest_run": "The learned potentials MACE-MPA-0, PET-MAD, PET-OMat and PET-OMATPES, relaxation in each (33 atoms): 37 s on 4 vCPUs (AMD EPYC)", "time_is_shared_with": ["PET-OMATPES", "PET-OMat", "MACE-MPA-0"]}, {"method": "PET-OMat (a learned potential that was trained on PBE), at its own relaxed structure and not DFT's", "program": "UPET 0.3.1; MACE 0.3.16; ASE 3.30", "values": {"formation energy": -0.809}, "vCPU_hours": 0.32, "longest_run": "The learned potentials MACE-MPA-0, PET-MAD, PET-OMat and PET-OMATPES, relaxation in each (33 atoms): 37 s on 4 vCPUs (AMD EPYC)", "time_is_shared_with": ["PET-MAD", "PET-OMATPES", "MACE-MPA-0"]}, {"method": "PET-OMATPES (a learned potential that was trained on r²SCAN), at its own relaxed structure and not DFT's", "program": "UPET 0.3.1; MACE 0.3.16; ASE 3.30", "values": {"formation energy": -0.874}, "vCPU_hours": 0.32, "longest_run": "The learned potentials MACE-MPA-0, PET-MAD, PET-OMat and PET-OMATPES, relaxation in each (33 atoms): 37 s on 4 vCPUs (AMD EPYC)", "time_is_shared_with": ["PET-MAD", "PET-OMat", "MACE-MPA-0"]}], "the local density approximation": [{"method": "LDA", "program": "our DFT code", "notes": ["Its PAW files were made for PBE, and in tests two programs' LDA formation energies typically differed by 0.01 eV per atom, and by 0.02 in oxides."], "values": {"formation energy": -0.879}, "magnetic_order": "none", "vCPU_hours": 0.18, "longest_run": "Our DFT code, LDA relaxation (16 atoms, 175 k-points, 5 steps): 18 s on 16 vCPUs (Intel Xeon)"}], "GGAs": [{"method": "BLYP", "program": "our DFT code", "values": {"formation energy": -0.662}, "magnetic_order": "none", "vCPU_hours": 0.58, "longest_run": "Our DFT code, BLYP single point (32 atoms, 108 k-points, spin-polarised, light settings): 46 s on 16 vCPUs (Intel Xeon)"}, {"method": "PBE", "program": "VASP 6.6.1", "values": {"formation energy": -0.81}, "magnetic_order": "none"}, {"method": "PBE", "program": "our DFT code", "values": {"formation energy": -0.811}, "magnetic_order": "none", "vCPU_hours": 0.28, "longest_run": "Our DFT code, PBE single point with band energies (16 atoms, 175 k-points, bands at 78 k-points): 29 s on 16 vCPUs (Intel Xeon)"}, {"method": "PBEsol", "program": "our DFT code", "values": {"formation energy": -0.88}, "magnetic_order": "none", "vCPU_hours": 0.13, "longest_run": "Our DFT code, PBEsol single point (16 atoms, 175 k-points, spin-polarised, light settings): 16 s on 4 vCPUs (AMD EPYC)"}, {"method": "PBEsol", "program": "VASP 6.6.1", "values": {"formation energy": -0.878}, "magnetic_order": "none"}, {"method": "revPBE", "program": "our DFT code", "values": {"formation energy": -0.79}, "magnetic_order": "none", "vCPU_hours": 0.25, "longest_run": "Our DFT code, revPBE single point (16 atoms, 324 k-points): 22 s on 4 vCPUs (AMD EPYC)"}, {"method": "RPBE", "program": "our DFT code", "values": {"formation energy": -0.781}, "magnetic_order": "none", "vCPU_hours": 0.23, "longest_run": "Our DFT code, RPBE single point (16 atoms, 324 k-points): 22 s on 4 vCPUs (AMD EPYC)"}], "GGAs with dispersion forces": [{"method": "BEEF-vdW", "program": "VASP 6.6.1", "values": {"formation energy": -0.775}, "magnetic_order": "none"}, {"method": "optB86b-vdW", "program": "VASP 6.6.1", "values": {"formation energy": -0.842}, "magnetic_order": "none"}, {"method": "optB88-vdW", "program": "VASP 6.6.1", "values": {"formation energy": -0.793}, "magnetic_order": "none"}, {"method": "PBE+D3", "program": "our DFT code", "values": {"formation energy": -0.879}, "magnetic_order": "none", "vCPU_hours": 0.13, "longest_run": "Our DFT code, PBE+D3 single point (16 atoms, 324 k-points): 17 s on 4 vCPUs (AMD EPYC)"}, {"method": "rev-vdW-DF2", "program": "VASP 6.6.1", "values": {"formation energy": -0.829}, "magnetic_order": "none"}, {"method": "revPBE+D3", "program": "our DFT code", "values": {"formation energy": -0.918}, "magnetic_order": "none", "vCPU_hours": 0.14, "longest_run": "Our DFT code, revPBE+D3 single point (16 atoms, 441 k-points): 14 s on 4 vCPUs (AMD EPYC)"}, {"method": "rVV10", "program": "VASP 6.6.1", "values": {"formation energy": -0.728}, "magnetic_order": "none"}, {"method": "vdW-DF-cx", "program": "VASP 6.6.1", "values": {"formation energy": -0.873}, "magnetic_order": "none"}, {"method": "vdW-DF2", "program": "VASP 6.6.1", "values": {"formation energy": -0.585}, "magnetic_order": "none"}, {"method": "vdW-DF3-opt2", "program": "VASP 6.6.1", "values": {"formation energy": -0.834}, "magnetic_order": "none"}, {"method": "BEEF-vdW, with its ensemble's spread", "program": "VASP 6.6.1", "relaxed_again_from": "r²SCAN", "uncertainty_of_the_calculation": {"formation energy": 0.12}, "values": {"formation energy": -0.775}}], "meta-GGAs": [{"method": "LAK", "program": "VASP 6.6.1", "values": {"formation energy": -0.811}, "magnetic_order": "ferromagnetic, undecided"}, {"method": "MS2", "program": "VASP 6.6.1", "values": {"formation energy": -0.9}, "magnetic_order": "none"}, {"method": "OFR2", "program": "VASP 6.6.1", "notes": ["In our tests this functional took one or more elements, which it isn't run on, to energies that seem too low by over 0.1 eV per atom. A compound could do the same."], "values": {"formation energy": -0.856}, "magnetic_order": "none"}, {"method": "revTPSS", "program": "VASP 6.6.1", "notes": ["In our tests this functional took one or more elements, which it isn't run on, to energies that seem too low by over 0.1 eV per atom. A compound could do the same."], "values": {"formation energy": -0.941}, "magnetic_order": "none"}, {"method": "r²SCAN", "program": "our DFT code", "notes": ["Its formation energy is from ω-Zr (space group P6/mmm, lower in r²SCAN than its usual form) and Ge (space group Fd-3m)."], "values": {"formation energy": -0.874, "cohesive energy": 5.89}, "magnetic_order": "none", "vCPU_hours": 0.29, "longest_run": "Our DFT code, r²SCAN single point (16 atoms, 324 k-points): 68 s on 4 vCPUs (AMD EPYC 7R43)"}, {"method": "r²SCAN", "program": "VASP 6.6.1", "notes": ["Its formation energy is from ω-Zr (space group P6/mmm, lower in r²SCAN than its usual form) and Ge (space group Fd-3m)."], "values": {"formation energy": -0.878, "cohesive energy": 5.88}, "magnetic_order": "none"}, {"method": "r²SCAN", "program": "ABINIT 10.8.3", "notes": ["Its formation energy is from ω-Zr (space group P6/mmm, lower in r²SCAN than its usual form) and Ge (space group Fd-3m)."], "values": {"formation energy": -0.874}, "magnetic_order": "none"}, {"method": "r²SCAN+D3", "program": "our DFT code", "values": {"formation energy": -0.903}, "magnetic_order": "none", "vCPU_hours": 0.23, "longest_run": "Our DFT code, r²SCAN+D3 single point (16 atoms, 175 k-points, spin-polarised, light settings): 23 s on 4 vCPUs (AMD EPYC)"}, {"method": "r²SCAN+D4", "program": "our DFT code", "values": {"formation energy": -0.883}, "magnetic_order": "none", "vCPU_hours": 0.2, "longest_run": "Our DFT code, r²SCAN+D4 single point (16 atoms, 175 k-points, spin-polarised, light settings): 20 s on 4 vCPUs (AMD EPYC)"}, {"method": "r²SCAN+rVV10", "program": "our DFT code", "values": {"formation energy": -0.898, "cohesive energy": 6.16}, "magnetic_order": "none", "vCPU_hours": 0.25, "longest_run": "Our DFT code, r²SCAN+rVV10 single point (16 atoms, 175 k-points, spin-polarised, light settings): 20 s on 16 vCPUs (Intel Xeon)", "notes_on_the_results": {"notes": ["Its formation energy is from ω-Zr (space group P6/mmm, lower in r²SCAN+rVV10 than its usual form) and Ge (space group Fd-3m)."]}}, {"method": "r²SCAN-L", "program": "VASP 6.6.1", "notes": ["In our tests this functional took one or more elements, which it isn't run on, to energies that seem too low by over 0.1 eV per atom. A compound could do the same."], "values": {"formation energy": -0.804}, "magnetic_order": "none"}, {"method": "SCAN", "program": "VASP 6.6.1", "values": {"formation energy": -0.902}, "magnetic_order": "none"}], "hybrid functionals": [{"method": "B3LYP", "program": "our DFT code", "values": {"formation energy": -0.771}, "magnetic_order": "none", "vCPU_hours": 1.6, "longest_run": "Our DFT code, B3LYP relaxation (16 atoms, 45 k-points, 5 steps): 4.8 min on 16 vCPUs (AMD EPYC)"}, {"method": "HSE06", "program": "our DFT code", "values": {"formation energy": -0.92}, "magnetic_order": "none", "vCPU_hours": 1.5, "longest_run": "Our DFT code, HSE06 relaxation (16 atoms, 45 k-points, 5 steps): 4.4 min on 16 vCPUs (AMD EPYC)"}, {"method": "HSE06", "program": "VASP 6.6.1", "values": {"formation energy": -0.917}, "magnetic_order": "none"}, {"method": "HSE06+D3", "program": "our DFT code", "values": {"formation energy": -1.005}, "magnetic_order": "none", "vCPU_hours": 2.2, "longest_run": "Our DFT code, HSE06+D3 relaxation (16 atoms, 45 k-points, 5 steps): 7.2 min on 16 vCPUs (AMD EPYC)"}, {"method": "HSEsol", "program": "our DFT code", "values": {"formation energy": -0.953}, "magnetic_order": "none", "vCPU_hours": 1.8, "longest_run": "Our DFT code, HSEsol relaxation (16 atoms, 45 k-points, 5 steps): 5.7 min on 16 vCPUs (AMD EPYC)"}, {"method": "PBE0", "program": "our DFT code", "values": {"formation energy": -0.924}, "magnetic_order": "none", "vCPU_hours": 1.8, "longest_run": "Our DFT code, PBE0 relaxation (16 atoms, 45 k-points, 5 steps): 5.6 min on 16 vCPUs (AMD EPYC)"}, {"method": "r²SCAN0", "program": "our DFT code", "values": {"formation energy": -0.949}, "magnetic_order": "none", "vCPU_hours": 2.2, "longest_run": "Our DFT code, r²SCAN0 relaxation (16 atoms, 45 k-points, 5 steps): 7.1 min on 16 vCPUs (Intel Xeon)"}, {"method": "r²SCANh", "program": "our DFT code", "values": {"formation energy": -0.908}, "magnetic_order": "none", "vCPU_hours": 1.0, "longest_run": "Our DFT code, r²SCANh relaxation (16 atoms, 45 k-points, 4 steps): 2.8 min on 16 vCPUs (AMD EPYC)"}], "the RPA": [{"method": "RPA", "program": "VASP 6.6.1", "structure_from": "r²SCAN", "qualified_as": {"formation energy": "from hcp Zr"}, "uncertainty_of_the_calculation": {"formation energy": 0.04, "cohesive energy": 0.17}, "notes": ["The RPA's orbitals, r²SCAN's and not PBEsol's, were chosen here partly because they matched measured energies and volumes slightly better, in tests that may have included this crystal."], "values": {"formation energy": -0.86, "cohesive energy": 6.03}}]}, "without_a_value": [{"methods": ["AM05 in VASP"], "why": "It gave no result. The electrons did not reach self-consistency."}, {"methods": ["AFQMC on cohesion, on r²SCAN in our DFT code"], "why": "Our set-up doesn't run it: As it's set up here, AFQMC walks closed shells at one k-point, so it takes only an insulator without moments, and this crystal isn't one."}, {"methods": ["diffusion Monte Carlo on cohesion, on r²SCAN in our DFT code"], "why": "Our set-up doesn't run it: As it's set up here, diffusion Monte Carlo takes only an insulator without moments, and this crystal isn't one."}]}